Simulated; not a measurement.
{"formula": "Cu15Ta3Nb2S20", "space_group": "P-42m", "property": "spin–orbit splittings at the band edges", "method": {"name": "r²SCAN with spin–orbit coupling", "program": "dft", "known_error": "In our tests on 11 semiconductors with no atom heavier than tellurium, r²SCAN's split-off energies were typically 5% under the measured ones (in Carrier and Wei, arXiv:cond-mat/0403409), while its gaps are usually too narrow, and its spin splittings have had only one test against measurement (Sakano et al., arXiv:1205.3005)."}, "notes": ["The bands, and so the gap, were made self-consistent with spin–orbit coupling, with no atom moved.", "The remaining notes are on the crystal's structure and ground state.", "r²SCAN puts Cu's and Ag's filled d levels too high, so such a compound's gap is typically 0.6 to 1.1 eV too narrow, and can close."], "values": {"r²SCAN_gap_without_the_coupling_eV": 1.88, "r²SCAN_gap_with_the_coupling_eV": 1.84, "valence_top_at": "A", "conduction_bottom_at": "Z", "valence_spin_splitting_meV": 0, "valence_spin_splitting_coefficient_α_eV_Å": "under 0.05", "conduction_spin_splitting_meV": 0, "conduction_spin_splitting_coefficient_α_eV_Å": 0.07}, "structure": {"cell": {"a": 5.49, "c": 27.449}, "sites": [["Cu", "1a", 0, 0, 0], ["Cu", "2f", 0.5, 0, 0.5], ["Cu", "2g", 0, 0, 0.1996], ["Cu", "2g", 0, 0, 0.3999], ["Cu", "4m", 0, 0.5, 0.0999], ["Cu", "4m", 0, 0.5, 0.2999], ["Ta", "1c", 0, 0, 0.5], ["Ta", "2g", 0, 0, 0.2998], ["Nb", "2g", 0, 0, 0.0999], ["S", "4n", 0.2431, 0.2431, 0.0513], ["S", "4n", 0.2425, 0.2425, 0.2513], ["S", "4n", 0.2425, 0.2425, 0.4515], ["S", "4n", 0.2425, 0.2425, 0.6516], ["S", "4n", 0.243, 0.243, 0.8515]], "relaxed_in": "r²SCAN", "starting_structure": "a guess, made by putting other elements into another crystal's structure, and relaxing or resizing it with learned potentials"}, "ground_state": {"method": "r²SCAN", "program": "dft", "energy_above_hull_meV_per_atom": 0, "magnetic_order": "none"}, "notes_on_the_results": {"notes": ["Without the coupling, the valence edge at A has three levels within 1.0 meV. With it, the second pair of levels there lies 54 meV lower than the first, and the third 54 meV lower. The closest fit to one threefold level has a split-off energy of 54 meV, with the reverse of the coupling's sign in p orbitals. That doesn't count as a value, since without the coupling another level lies only 59 meV beyond them, and may be among those pairs.", "Without the coupling, the conduction edge isn't a threefold level that lies clear of the other bands, so it gets no split-off energy.", "Spins at the valence edge: the band's two branches lie within 1 meV of each other. Near A they have no splitting that is linear in k, or one with a coefficient under 0.05 eV Å.", "Spins at the conduction edge: the band's two branches lie within 1 meV of each other. Near Z they part by 2αk, with a linear coefficient α of 0.07 eV Å across [0 0 1] and next to nothing along it. The spins turn the opposite way to k as k goes round the point, in Dresselhaus's pattern. Their component along any one axis makes up at most 50% of their squared length, with each direction of k weighted by its splitting squared. Rashba's pattern makes up 0% of the spins' squared length, with the same weights."]}, "run_times": {"this_property": ["r²SCAN+SOC single point with band energies (40 atoms, 25 k-points, with a search for the band edges over many further k-points): 6.4 min on 16 vCPUs (AMD EPYC)."]}}